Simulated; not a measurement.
{"material": "amorphous Al₄₅Ti₂₁Zr₂₁Hf₁₃ oxide", "family": "amorphous high-κ oxides", "design": {"base": "Al", "second": "Zr", "second_percent": 21, "third": "Hf", "third_percent": 13, "fourth": "Ti", "fourth_percent": 21, "nitrogen": 0}, "nominal_atomic_percent": {"Al": 16.22, "Hf": 4.68, "O": 63.96, "Ti": 7.57, "Zr": 7.57}, "method": "One cell of this glass, which learned potentials quenched from the melt and DFT then relaxed. One cell's values scatter about the glass's. Springs kept the hot anions from pairing. So fast a quench leaves more disorder than a real glass has, and the composition may really crystallise or unmix. VASP then calculated the cells in r²SCAN+rVV10 at one k-point, without spin. A cell counts as relaxed if no force is over 0.15 eV/Å. A learned potential proposes how the ions follow a strain or a field, and directions in which it slides are pinned. That can leave one cell's modulus a fifth too high. The moduli are Voigt's averages, an upper bound. Neighbours are counted within 1.32 times the cation's usual distance to its three nearest anions, and their means are over the cations. The mean bond length averages each kind of bond's median. The formation energy is from the elements' crystals and molecules, whose runs had their own cutoff and k-meshes, with no correction. The electrons' responses are plain r²SCAN's. The spectrum is of independent electrons on a finer mesh, with the empty bands raised by HSE06's shift. Tauc's line is fitted where α is 30,000 to 200,000 per cm, and no gap is given where it ends well below the cells' lowest transitions. The index is at 633 nm, from ε∞ in a finite field, with that spectrum's dispersion.", "check_against_measurements": {"summary": "Against measurements on dense films and bulk glasses of oxides and oxynitrides, this method's mean error, and its root-mean-square error in a change, were: density 1% low and 5% (45 cases); Young's modulus 18% low and 21% (29 cases); index 1% high and 3% (34 cases); dielectric constant κ 3% low and 37% (76 cases); Tauc gap 13% low and 23% (31 cases, and 1 with no value). Over amorphous materials of all sorts, they were 1% high and 2% for 50 bond lengths, and 1% high and 13% for 53 coordination numbers. No formation energy or thermal conductivity was compared.", "properties": {"density": {"bar": "met", "least_change_taken_as_resolved": "12%"}, "Young's modulus": {"bar": "missed, with an error in a change of 21% (23% among films), against a bar of 11% and 64% for predicting no change", "least_change_taken_as_resolved": "26%"}, "refractive index": {"bar": "missed, with an error in a change of 4.1% among films, against a bar of 3.5% and 19% for predicting no change", "least_change_taken_as_resolved": "7%"}, "dielectric constant κ": {"bar": "missed, with an error in a change of 37% (45% among films), against a bar of 15% and 90% for predicting no change", "least_change_taken_as_resolved": "57%"}, "Tauc gap": {"bar": "missed, with an error in a change of 23%, against a bar of 9% and 39% for predicting no change", "least_change_taken_as_resolved": "26%"}, "mean bond length": {"bar": "missed, with an error in a change of 2.7% among films, against a bar of 2% and 22% for predicting no change", "least_change_taken_as_resolved": "4%"}, "mean coordination number": {"bar": "missed, with an error in a change of 13% (15% among films), against a bar of 10% and 69% for predicting no change", "least_change_taken_as_resolved": "17%"}}}, "atoms_in_the_cell": {"Al": 16, "Hf": 5, "O": 64, "Ti": 7, "Zr": 8}, "density_g_per_cm3": 4.886, "youngs_modulus_gpa": 130.301, "mean_coordination": 5.417, "mean_bond_length_angstrom": 1.961, "formation_energy_ev_per_atom": -3.418, "static_dielectric_constant": 15.303, "refractive_index": 2.003, "tauc_gap_ev": 4.383, "bulk_modulus_gpa": 121.557, "shear_modulus_gpa": 49.306, "electronic_dielectric_constant": 3.885, "hse06_gap_between_levels_at_gamma_ev": 4.641, "failures": [], "structure_from_the_learned_potential": {"cubic_cell_side_angstrom": 10.505, "positions_angstrom": {"Al": [[0.402, 2.472, 5.137], [5.613, 5.856, 2.67], [1.117, 0.927, 7.223], [7.845, 8.242, 3.049], [8.687, 10.316, 4.534], [7.383, 4.831, 0.884], [10.118, 1.657, 2.642], [5.262, 5.413, 5.913], [10.452, 5.709, 6.442], [2.413, 6.116, 2.321], [2.243, 3.241, 2.198], [10.357, 7.181, 3.729], [8.62, 1.045, 7.348], [3.9, 0.605, 1.682], [9.689, 0.461, 10.265], [7.636, 3.456, 3.482]], "Hf": [[4.897, 5.376, 9.494], [3.59, 9.606, 9.073], [0.341, 8.798, 8.322], [4.523, 8.639, 3.591], [5.803, 10.32, 6.587]], "O": [[8.885, 5.507, 0.207], [6.681, 6.261, 9.139], [7.025, 0.439, 8.134], [7.999, 10.007, 2.889], [2.259, 2.261, 0.654], [0.622, 9.698, 6.43], [5.305, 1.374, 0.672], [6.321, 7.472, 3.001], [1.352, 6.255, 3.714], [5.658, 5.241, 0.954], [10.155, 1.832, 6.708], [9.218, 7.367, 2.32], [10.114, 0.822, 4.233], [9.557, 6.306, 5.026], [5.874, 3.761, 6.464], [5.778, 9.231, 4.95], [5.335, 3.369, 8.938], [7.039, 5.925, 6.077], [9.558, 10.476, 8.481], [0.744, 4.194, 5.631], [4.748, 1.46, 5.869], [2.112, 2.266, 8.011], [8.429, 3.446, 5.041], [9.195, 4.884, 7.456], [4.541, 0.858, 8.439], [3.715, 6.72, 10.246], [8.528, 2.294, 2.462], [3.568, 2.036, 2.755], [1.854, 1.383, 5.534], [3.039, 8.685, 5.149], [3.991, 6.841, 2.605], [0.109, 6.989, 9.428], [3.465, 3.891, 5.925], [7.943, 0.727, 0.219], [4.352, 8.976, 7.256], [0.793, 2.794, 3.226], [0.07, 0.543, 1.418], [4.545, 6.153, 7.511], [1.64, 6.369, 6.503], [7.536, 3.358, 10.457], [1.756, 10.374, 8.528], [5.419, 8.91, 9.736], [2.025, 4.811, 1.194], [7.795, 0.492, 5.835], [0.513, 8.845, 3.435], [8.545, 8.533, 4.705], [3.015, 10.025, 0.497], [2.975, 4.344, 3.472], [2.806, 10.013, 2.936], [1.41, 7.315, 1.221], [10.292, 2.182, 9.788], [10.497, 9.224, 10.407], [5.26, 10.138, 2.42], [7.484, 4.939, 2.61], [0.599, 4.505, 9.371], [8.113, 8.198, 10.392], [9.673, 7.46, 7.202], [7.973, 2.712, 7.943], [7.124, 8.47, 7.276], [3.048, 4.366, 9.165], [2.32, 7.915, 8.449], [3.877, 6.393, 5.238], [6.26, 2.312, 3.41], [5.471, 4.773, 4.123]], "Ti": [[8.199, 7.401, 6.174], [9.53, 7.285, 0.385], [3.324, 7.446, 6.747], [6.8, 8.055, 9.088], [7.711, 4.075, 6.529], [2.301, 5.153, 5.076], [1.666, 2.999, 9.652]], "Zr": [[4.071, 2.697, 7.501], [1.619, 10.005, 4.719], [1.328, 9.36, 1.514], [1.897, 6.078, 9.923], [9.201, 3.861, 9.286], [4.511, 2.924, 4.304], [6.424, 1.745, 9.514], [6.876, 0.924, 1.968]]}}, "structure_relaxed_by_dft": {"cubic_cell_side_angstrom": 10.507, "positions_angstrom": {"Al": [[0.394, 2.474, 5.139], [5.625, 5.846, 2.668], [1.128, 0.942, 7.226], [7.845, 8.235, 3.056], [8.689, 10.315, 4.536], [7.393, 4.807, 0.892], [10.116, 1.655, 2.641], [5.255, 5.411, 5.9], [10.452, 5.716, 6.451], [2.423, 6.099, 2.321], [2.235, 3.234, 2.196], [10.364, 7.173, 3.726], [8.619, 1.043, 7.351], [3.91, 0.576, 1.7], [9.693, 0.454, 10.272], [7.634, 3.439, 3.486]], "Hf": [[4.915, 5.386, 9.486], [3.594, 9.613, 9.084], [0.347, 8.804, 8.323], [4.514, 8.605, 3.605], [5.809, 10.324, 6.582]], "O": [[8.867, 5.506, 0.191], [6.654, 6.352, 9.122], [7.024, 0.43, 8.139], [8.007, 9.998, 2.89], [2.232, 2.269, 0.651], [0.627, 9.707, 6.438], [5.299, 1.362, 0.688], [6.323, 7.455, 3.028], [1.361, 6.26, 3.712], [5.673, 5.244, 0.94], [10.156, 1.827, 6.712], [9.22, 7.359, 2.326], [10.112, 0.825, 4.234], [9.564, 6.305, 5.026], [5.877, 3.768, 6.465], [5.771, 9.227, 4.953], [5.337, 3.374, 8.936], [7.034, 5.927, 6.074], [9.553, 10.47, 8.485], [0.746, 4.2, 5.628], [4.748, 1.467, 5.875], [2.106, 2.293, 7.999], [8.434, 3.44, 5.044], [9.191, 4.89, 7.452], [4.533, 0.859, 8.444], [3.729, 6.739, 10.224], [8.525, 2.29, 2.458], [3.556, 2.02, 2.751], [1.855, 1.397, 5.531], [3.036, 8.696, 5.173], [4.0, 6.821, 2.586], [0.102, 6.993, 9.426], [3.479, 3.918, 5.92], [7.941, 0.719, 0.218], [4.384, 8.955, 7.284], [0.784, 2.796, 3.227], [0.071, 0.538, 1.423], [4.529, 6.129, 7.5], [1.649, 6.356, 6.502], [7.535, 3.354, 10.446], [1.77, 10.396, 8.527], [5.439, 8.985, 9.769], [2.019, 4.803, 1.19], [7.794, 0.493, 5.834], [0.51, 8.839, 3.447], [8.546, 8.537, 4.713], [3.007, 10.032, 0.503], [2.97, 4.344, 3.468], [2.81, 9.989, 2.944], [1.42, 7.306, 1.214], [10.287, 2.177, 9.784], [0.004, 9.226, 10.406], [5.263, 10.107, 2.431], [7.477, 4.925, 2.615], [0.592, 4.518, 9.363], [8.124, 8.216, 10.412], [9.685, 7.463, 7.198], [7.971, 2.705, 7.938], [7.141, 8.493, 7.258], [3.048, 4.377, 9.171], [2.317, 7.931, 8.447], [3.902, 6.43, 5.219], [6.257, 2.298, 3.423], [5.465, 4.762, 4.121]], "Ti": [[8.195, 7.405, 6.176], [9.529, 7.273, 0.382], [3.341, 7.452, 6.757], [6.817, 8.136, 9.094], [7.704, 4.069, 6.529], [2.298, 5.154, 5.082], [1.662, 3.013, 9.653]], "Zr": [[4.065, 2.7, 7.509], [1.619, 10.014, 4.725], [1.327, 9.352, 1.52], [1.904, 6.085, 9.917], [9.201, 3.853, 9.278], [4.505, 2.916, 4.298], [6.411, 1.733, 9.521], [6.872, 0.905, 1.973]]}}, "run_times": ["melt and quench on the learned potential PET-MAD-S 1.6 (with VASP's single points, to correct its pressure), 6 runs (97 to 100 atoms): 5,589 to 8,372 s each on 4 vCPUs (AMD EPYC).", "r²SCAN+rVV10 relaxation in VASP, 6 runs (97 to 100 atoms): 415 to 787 s each on 16 vCPUs (AMD EPYC, Intel Xeon).", "r²SCAN response to a field in VASP, 4 runs (97 to 100 atoms): 1,367 to 3,340 s each on 16 vCPUs (AMD EPYC).", "r²SCAN+rVV10 force constants in VASP, 4 runs (97 to 100 atoms): 485 to 830 s each on 16 vCPUs (AMD EPYC, Intel Xeon).", "r²SCAN+rVV10 elastic constants in VASP, 6 runs (97 to 100 atoms): 927 to 1,631 s each on 16 vCPUs (AMD EPYC, Intel Xeon).", "HSE06 levels in VASP, 4 runs (97 to 100 atoms): 181 to 382 s each on 16 vCPUs (AMD EPYC, Intel Xeon).", "r²SCAN optical spectrum in VASP, 4 runs (97 to 100 atoms): 880 to 1,158 s each on 16 vCPUs (AMD EPYC)."]}